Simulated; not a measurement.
{"formula": "CaLa2PdO6", "space_group": "P2_1/c", "property": "spin–orbit splittings at the band edges", "method": {"name": "r²SCAN with spin–orbit coupling", "program": "dft", "known_error": "In our tests on 11 semiconductors with no atom heavier than tellurium, r²SCAN's split-off energies were typically 5% under the measured ones (in Carrier and Wei, arXiv:cond-mat/0403409), while its gaps are usually too narrow, and its spin splittings have had only one test against measurement (Sakano et al., arXiv:1205.3005)."}, "notes": ["The bands, and so the gap, were made self-consistent with spin–orbit coupling, with no atom moved.", "The crystal has an inversion, which with time reversal keeps every level twofold, so no band's spins are split.", "Coordinates of k are in the reciprocal axes of the conventional cell.", "The remaining notes are on the crystal's structure and ground state.", "In our tests on compounds of Rh, Ir, Pd, Pt or Au with oxygen or a halogen, the gap in r²SCAN was typically 30 to 50% narrower than HSE06's, which may itself be too wide."], "structure": {"cell": {"a": 5.682, "b": 5.908, "c": 9.891, "beta": 124.59}, "sites": [["Ca", "2a", 0, 0, 0], ["La", "4e", 0.2649, 0.0557, 0.749], ["Pd", "2d", 0.5, 0, 0.5], ["O", "4e", 0.1607, 0.0402, 0.267], ["O", "4e", 0.266, 0.6869, 0.0522], ["O", "4e", 0.3789, 0.2171, 0.06]], "relaxed_in": "r²SCAN", "starting_structure": "a calculated one from the Alexandria database"}, "values": {"r²SCAN_gap_without_the_coupling_eV": 2.28, "r²SCAN_gap_with_the_coupling_eV": 2.25, "valence_top_at": "zone-boundary point k = (0.5, 0.5, −0.5)", "conduction_bottom_at": "zone-boundary point k = (0.5, 0.5, −0.5)", "valence_spin_splitting_meV": 0, "valence_spin_splitting_coefficient_α_eV_Å": 0, "conduction_spin_splitting_meV": 0, "conduction_spin_splitting_coefficient_α_eV_Å": 0}, "ground_state": {"method": "r²SCAN", "program": "dft", "energy_above_hull_meV_per_atom": 0, "magnetic_order": "none"}, "notes_on_the_results": {"notes": ["Without the coupling, neither edge is a threefold level that lies clear of the other bands, so no split-off energy is given."]}, "run_times": {"this_property": ["r²SCAN+SOC single point with band energies (20 atoms, 36 k-points, with a search for the band edges): 13 min on 16 vCPUs (AMD EPYC)."]}}